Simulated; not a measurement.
{"formula": "Y3AlN", "space_group": "Pm-3m", "property": "surface energy and work function", "of": {"face": "(1 1 0)", "termination": "half a plane of Y, with YAlN at 1.69 Å beneath it as cut"}, "method": {"name": "r²SCAN on a slab", "program": "dft", "known_error": "In our r²SCAN tests, work functions were 0.2 eV too low on average and up to 0.7 (37 faces of 16 crystals), and five elements' mean surface energies within 21% of measurement; compounds' are untested."}, "notes": ["The surface stress is rough: in our test on one face of a metal, it went from 0.8 to 1.9 N/m with the mesh and the thickness.", "The cut leaves half of one plane on each side, and a face that ends in a whole plane can have very different values.", "The cut breaks 24.9 Y–Y (3.37 Å), 18.7 Y–Al (3.37 Å) and 6.2 Y–N (2.38 Å) bonds per nm², for the two new faces together.", "The slab is bare and stoichiometric. A learned potential (PET-OMat) chose its cut and starting positions, from which r²SCAN relaxed it. A reconstruction may have been missed, and no other thickness was tried."], "structure": {"cell": {"a": 4.769}, "sites": [["Y", "3c", 0, 0.5, 0.5], ["Al", "1a", 0, 0, 0], ["N", "1b", 0.5, 0.5, 0.5]], "relaxed_in": "r²SCAN", "starting_structure": "a calculated one, made by putting other elements into a structure from the Materials Project or the Crystallography Open Database and relaxing it with the learned potential PET-OMat", "slab": {"atoms": 25, "thickness_A": 16.9, "surface_cell": {"a": 4.77, "b": 6.74, "gamma": 90.0}}}, "values": {"surface_energy_J_per_m2": 1.47, "work_function_eV": 2.63, "tensile_surface_stress_averaged_over_directions_N_per_m": 1.6, "outer_atoms_move_out_from_slab_middle_A": {"Y": -0.3}}, "ground_state": {"method": "r²SCAN", "program": "dft", "energy_above_hull_meV_per_atom": 0, "magnetic_order": "none"}, "run_times": {"this_property": ["The learned potential PET-OMat, first guess at the structure, which DFT may not use (5 atoms): 8 s on 4 vCPUs (Intel Xeon).", "The learned potential PET-OMat, screening and relaxations of candidate slabs, 3 runs (at most 112 atoms): from 33 s (1 face) to 1.9 min (7 faces) on 16 vCPUs (AMD EPYC), summing to 3.1 min.", "r²SCAN relaxation in a fixed cell, 2 runs (cell with vacuum): 1.7 min (25 atoms, 48 k-points, 5 steps) and 1.8 min (15 atoms, 64 k-points, 4 steps) on 4 vCPUs.", "r²SCAN relaxation in a fixed cell, 2 runs (cell with vacuum, 5 steps): 19 s (30 atoms, 36 k-points) and 2.3 min (60 atoms, 24 k-points) on 16 vCPUs.", "r²SCAN single point, 5 runs: from 9 s (5 atoms, 2,016 k-points) to 3.8 min (25 atoms, 108 k-points, cell with vacuum) on 4 vCPUs, summing to 6.5 min.", "r²SCAN single point, 3 runs: from 16 s (30 atoms, 81 k-points, cell with vacuum) to 50 s (10 atoms, 1,080 k-points) on 16 vCPUs, summing to 1.7 min.", "Together these used 2.7 vCPU-hours.", "These runs were for 4 cuts of its faces together."]}}